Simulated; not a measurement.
{"formula": "Bi2Ge2S5", "space_group": "P-3m1", "property": "surface energy and band edges", "of": {"face": "(0 0 0 1)", "termination": "S, with Bi at 1.48 Å beneath it as cut"}, "method": {"name": "r²SCAN+rVV10 on a slab, with HSE06 for the band edges that are marked so", "program": "dft", "known_error": "In our tests on ten faces, ionisation energies were on average 0.4 eV off in HSE06 and 0.8 in r²SCAN, and up to 1.1 and 1.7 too low (MgO), and seven faces' affinities 0.3 and 0.4 eV off on average, and up to 0.9 and 1.2; the surface energy is untested."}, "notes": ["Layers, chains or molecules can stay where the learned potential left them, with forces under the limit, so the outer atoms' moves are unsure.", "The cut breaks no bond between nearest neighbours.", "The slab is bare and stoichiometric. A learned potential (PET-OMat) chose its cut and starting positions, from which r²SCAN+rVV10 relaxed it, with its middle held. A reconstruction may have been missed.", "The remaining notes are on the crystal's structure and ground state.", "The ground state's two gaps alone don't show whether spin–orbit coupling has inverted the bands.", "Without spin–orbit coupling, the gap in r²SCAN+rVV10 of a compound of Pb, Bi or Po can be far wider than the real one, as it is in PbTe and Bi₂Te₃.", "With spin–orbit coupling a gap in r²SCAN+rVV10 is usually too narrow, unless the bands are inverted, so it needn't be nearer the real one than the gap without."], "caution": "Some of these results are doubtful; see the notes after them.", "values": {"surface_energy_J_per_m2": 0.15, "cleavage_energy_meV_per_A2": 18.2, "ionisation_energy_eV": 5.74, "electron_affinity_eV": 5.03, "ionisation_energy_hse06_eV": 5.92, "electron_affinity_hse06_eV": 4.94, "gap_at_face_eV": 0.71, "tensile_surface_stress_averaged_over_directions_N_per_m": 0.1, "outer_atoms_move_out_from_slab_middle_A": {"S": 0.0}}, "structure": {"cell": {"a": 3.925, "c": 15.657}, "sites": [["Bi", "2c", 0, 0, 0.3154], ["Ge", "2d", "1/3", "2/3", 0.0971], ["S", "1a", 0, 0, 0], ["S", "2d", "1/3", "2/3", 0.4099], ["S", "2d", "1/3", "2/3", 0.8074]], "relaxed_in": "r²SCAN+rVV10", "starting_structure": "a calculated one, made by putting other elements into a structure from the Materials Project or the Crystallography Open Database and relaxing it with the learned potential PET-OMat", "slab": {"atoms": 18, "thickness_A": 31.3, "surface_cell": {"a": 3.92, "b": 3.92, "gamma": 120.0}}}, "ground_state": {"method": "r²SCAN+rVV10", "program": "dft", "energy_above_hull_meV_per_atom": 85, "magnetic_order": "none"}, "notes_on_the_results": {"notes": ["The values leave out spin–orbit coupling, which takes the crystal's gap from 0.71 to 0.37 eV, and can move both band edges. If it inverts the bands, the real face may have states that cross the gap."]}, "run_times": {"this_property": ["The learned potential PET-OMat, first guess at the structure, which DFT may not use (9 atoms): 8 s on 4 vCPUs (Intel Xeon).", "The learned potential PET-OMat, screening and relaxations of candidate slabs (at most 128 atoms, 14 faces): 5.2 min on 16 vCPUs (AMD EPYC).", "r²SCAN+rVV10 relaxation in a fixed cell (9 atoms, 36 k-points, cell with vacuum, 4 steps): 7 s on 4 vCPUs (AMD EPYC 9R45).", "r²SCAN+rVV10 single point, 2 runs (9 atoms): 5 s (192 k-points) and 7 s (64 k-points, cell with vacuum) on 4 vCPUs.", "r²SCAN+rVV10 relaxation in a fixed cell (18 atoms, 36 k-points, cell with vacuum, 5 steps): 11 s on 16 vCPUs (AMD EPYC).", "r²SCAN+rVV10 single point, 2 runs (cell with vacuum): 6 s (9 atoms, 25 k-points) and 16 s (18 atoms, 64 k-points) on 4 vCPUs (AMD EPYC).", "r²SCAN+rVV10 single point with band energies (18 atoms, 64 k-points, bands at 16 k-points, cell with vacuum): 6 s on 16 vCPUs (AMD EPYC).", "r²SCAN+rVV10 single point with band energies, 2 runs (9 atoms, bands at 1 k-point): 6 s (98 k-points) and 7 s (144 k-points) on 4 vCPUs (AMD EPYC).", "HSE06 single point with band energies (9 atoms, 98 k-points, bands at 3 k-points): 20 s on 16 vCPUs (AMD EPYC).", "HSE06 single point (9 atoms, 25 k-points, cell with vacuum): 10 s on 16 vCPUs (AMD EPYC).", "Together these used 1.7 vCPU-hours."]}}